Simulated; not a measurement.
{"material": "amorphous Ge₂₆Si₂₅Ag₁₂Se₃₇", "family": "infrared chalcogenide glasses", "design": {"base": "Se", "second": "Ge", "second_percent": 26, "third": "Ag", "third_percent": 12, "fourth": "Si", "fourth_percent": 25}, "nominal_atomic_percent": {"Ag": 12.0, "Ge": 26.0, "Se": 37.0, "Si": 25.0}, "method": "One cell of this glass, which learned potentials quenched from the melt and DFT then relaxed. One cell's values scatter about the glass's. The melts were cooled under a load, which was chosen to bring six trial glasses near their measured densities. So fast a quench leaves more disorder than a real glass has, and the composition may really crystallise or unmix. VASP then calculated the cells in r²SCAN+rVV10 at one k-point, without spin. A cell counts as relaxed if no force is over 0.15 eV/Å. A learned potential proposes how the ions follow a strain or a field, and directions in which it slides are pinned. That can leave one cell's modulus a fifth too high. The moduli are Voigt's averages, an upper bound. Neighbours are counted within 0.4 Å of the sum of their covalent radii but not across four-membered rings, and their means are over the atoms. The mean bond length averages each kind of bond's median. The formation energy is from the elements' crystals and molecules, whose runs had their own cutoff and k-meshes, with no correction. The electrons' responses are plain r²SCAN's. The spectrum is of independent electrons on a finer mesh, with the empty bands raised by HSE06's shift. Tauc's line is fitted where α is 100,000 to 400,000 per cm. The index is at 1550 nm, from that spectrum alone. The index leaves out the defects' absorption, below the Tauc gap or under 0.25 eV in r²SCAN. A nearly gapless cell's index can be a fifth from the others'.", "check_against_measurements": {"summary": "Against measurements on chalcogenide films and glasses, this method's mean error, and its root-mean-square error in a change, were: density 3% low and 4% (32 cases, and 1 with no value); Young's modulus 14% low and 20% (32 cases); index 7% high and 11% (18 cases); dielectric constant κ 4% high and 24% (8 cases, and 2 with no value); Tauc gap 22% low and 29% (27 cases). Over amorphous materials of all sorts, they were 1% high and 2% for 50 bond lengths, and 1% high and 13% for 53 coordination numbers. Between like materials the Tauc gap did no better than predicting no change. There were too few cases to judge dielectric constant κ. No formation energy or thermal conductivity was compared.", "properties": {"density": {"bar": "met", "least_change_taken_as_resolved": "10%"}, "Young's modulus": {"bar": "missed, with an error in a change of 20%, against a bar of 13% and 44% for predicting no change", "least_change_taken_as_resolved": "22%"}, "refractive index": {"bar": "missed, with an error in a change of 11%, against a bar of 3.5% and 22% for predicting no change", "least_change_taken_as_resolved": "13%"}, "mean bond length": {"bar": "missed, with an error in a change of 2.7% among films, against a bar of 2% and 22% for predicting no change", "least_change_taken_as_resolved": "4%"}, "mean coordination number": {"bar": "missed, with an error in a change of 13% (15% among films), against a bar of 10% and 69% for predicting no change", "least_change_taken_as_resolved": "17%"}}, "failed": {"Tauc gap, between like materials": "an error in a change of 29%, against a bar of 9% and 24% for predicting no change"}}, "atoms_in_the_cell": {"Ag": 12, "Ge": 26, "Se": 37, "Si": 25}, "density_g_per_cm3": 4.693, "youngs_modulus_gpa": 40.078, "mean_coordination": 3.66, "mean_bond_length_angstrom": 2.49, "formation_energy_ev_per_atom": -0.041, "bulk_modulus_gpa": 32.301, "shear_modulus_gpa": 15.495, "failures": [], "structure_from_the_learned_potential": {"cubic_cell_side_angstrom": 13.261, "positions_angstrom": {"Ag": [[1.893, 9.429, 8.496], [3.046, 8.377, 11.837], [6.144, 2.421, 5.429], [9.008, 5.559, 11.642], [11.545, 1.934, 6.085], [3.917, 10.019, 2.778], [10.246, 12.756, 3.291], [11.678, 9.471, 7.004], [10.632, 7.221, 5.764], [9.181, 2.07, 3.521], [10.836, 4.369, 2.604], [10.687, 1.189, 0.935]], "Ge": [[8.56, 10.506, 1.137], [10.437, 8.522, 9.079], [13.22, 12.225, 9.893], [5.244, 5.672, 9.649], [6.717, 3.809, 0.921], [0.229, 0.007, 3.199], [12.487, 9.271, 12.5], [5.814, 8.906, 6.209], [1.83, 8.604, 4.861], [8.025, 6.909, 1.966], [7.661, 0.497, 2.306], [8.286, 4.519, 2.714], [10.637, 4.425, 9.582], [11.838, 6.626, 9.718], [12.713, 6.359, 3.074], [2.677, 6.19, 13.223], [8.509, 9.069, 3.117], [2.539, 11.047, 5.066], [3.903, 6.557, 6.975], [6.117, 12.025, 3.147], [3.383, 7.333, 9.318], [7.152, 10.405, 4.671], [11.543, 2.32, 8.598], [3.976, 1.276, 5.445], [12.374, 10.267, 3.641], [0.514, 7.281, 8.342]], "Se": [[10.875, 4.635, 5.55], [1.814, 2.358, 4.862], [5.33, 4.702, 7.46], [4.215, 10.714, 10.961], [2.098, 4.509, 11.59], [2.466, 0.739, 11.384], [8.645, 1.686, 6.139], [6.074, 10.697, 1.061], [5.961, 7.311, 0.423], [7.112, 10.338, 8.816], [4.099, 4.867, 3.421], [2.459, 2.186, 1.124], [2.463, 11.566, 0.786], [0.703, 5.623, 5.046], [0.612, 2.534, 9.183], [12.191, 11.722, 1.745], [8.518, 4.569, 8.421], [0.969, 5.047, 1.612], [9.922, 6.986, 0.424], [11.613, 3.473, 0.099], [9.358, 11.38, 5.358], [7.939, 7.601, 6.547], [12.728, 6.91, 11.905], [3.499, 11.161, 7.293], [8.548, 0.174, 9.87], [7.776, 3.117, 12.101], [2.078, 5.435, 8.279], [0.843, 10.246, 10.843], [7.185, 4.837, 4.845], [10.383, 9.877, 11.152], [0.699, 8.644, 2.674], [5.159, 1.028, 8.785], [11.482, 11.81, 8.211], [12.028, 13.186, 11.728], [5.71, 1.602, 1.284], [5.222, 7.963, 3.886], [12.023, 1.889, 3.457]], "Si": [[10.127, 3.141, 11.729], [2.277, 3.574, 2.946], [3.343, 0.258, 7.572], [13.237, 7.585, 6.073], [9.007, 8.858, 12.707], [12.737, 13.185, 6.822], [4.887, 5.125, 0.051], [1.146, 0.479, 8.392], [8.091, 8.24, 8.716], [6.964, 8.298, 11.782], [7.616, 12.595, 11.816], [10.526, 1.151, 10.51], [2.394, 0.156, 2.22], [4.324, 4.154, 11.223], [0.275, 11.843, 5.098], [10.368, 9.383, 4.573], [3.345, 6.731, 4.63], [3.894, 12.72, 3.863], [8.924, 12.783, 0.501], [7.327, 6.656, 10.21], [4.457, 1.796, 10.848], [6.545, 10.524, 11.059], [8.839, 3.925, 6.222], [5.726, 0.593, 12.412], [3.833, 12.463, 12.415]]}}, "structure_relaxed_by_dft": {"cubic_cell_side_angstrom": 13.405, "positions_angstrom": {"Ag": [[2.244, 9.552, 9.06], [2.089, 7.736, 11.573], [6.237, 2.473, 5.656], [9.246, 5.592, 11.559], [11.767, 1.981, 6.125], [3.902, 9.79, 2.404], [10.388, 12.915, 3.409], [11.618, 9.555, 7.103], [10.836, 7.186, 5.898], [9.014, 1.974, 3.784], [10.977, 4.129, 2.621], [10.779, 1.087, 0.919]], "Ge": [[8.594, 10.57, 1.078], [10.406, 8.565, 9.089], [13.316, 12.447, 9.956], [5.384, 5.603, 9.798], [6.864, 3.828, 0.892], [0.255, 13.279, 3.203], [12.468, 9.492, 12.596], [5.698, 9.195, 6.174], [2.038, 8.759, 5.079], [8.111, 6.978, 1.921], [7.769, 0.47, 2.264], [8.468, 4.575, 2.663], [10.882, 4.599, 9.596], [12.066, 6.83, 9.649], [13.015, 6.636, 3.112], [2.684, 6.13, 0.182], [8.601, 9.159, 3.072], [2.644, 11.211, 5.255], [4.03, 6.519, 7.134], [6.17, 12.192, 3.152], [3.631, 7.32, 9.513], [7.189, 10.505, 4.603], [11.636, 2.398, 8.631], [4.054, 1.333, 5.551], [12.536, 10.243, 3.825], [0.629, 7.65, 8.399]], "Se": [[11.101, 4.616, 5.344], [1.822, 2.35, 4.981], [5.341, 4.583, 7.611], [4.262, 10.907, 11.092], [2.155, 4.487, 11.834], [2.514, 0.815, 11.556], [8.753, 1.811, 6.416], [6.102, 10.856, 1.074], [6.003, 7.382, 0.389], [7.144, 10.437, 8.909], [4.163, 4.877, 3.548], [2.505, 2.155, 1.256], [2.564, 11.73, 0.812], [0.754, 5.899, 5.131], [0.571, 2.629, 9.246], [12.322, 11.716, 1.876], [8.917, 5.112, 8.218], [0.946, 4.93, 1.771], [9.978, 7.052, 0.309], [11.68, 3.392, 0.13], [9.417, 11.419, 5.333], [7.661, 7.706, 6.579], [12.899, 7.13, 11.937], [3.542, 11.411, 7.522], [8.602, 0.237, 9.96], [7.869, 3.187, 12.16], [2.061, 5.639, 8.422], [0.804, 10.586, 11.089], [7.319, 4.835, 4.8], [10.364, 9.986, 11.161], [1.059, 8.887, 2.815], [5.194, 1.102, 8.931], [11.613, 11.963, 8.221], [12.073, 13.383, 11.781], [5.799, 1.638, 1.27], [5.265, 8.026, 3.881], [12.123, 1.711, 3.544]], "Si": [[10.234, 3.225, 11.816], [2.34, 3.556, 3.091], [3.366, 0.353, 7.725], [0.044, 7.878, 6.121], [9.029, 8.93, 12.764], [12.915, 13.344, 6.886], [4.993, 5.17, 0.118], [1.145, 0.581, 8.493], [8.031, 8.275, 8.745], [6.974, 8.389, 11.857], [7.695, 12.734, 11.919], [10.596, 1.23, 10.552], [2.465, 0.114, 2.318], [4.394, 4.187, 11.427], [0.336, 11.956, 5.169], [10.383, 9.336, 4.682], [3.455, 6.794, 4.777], [3.966, 12.87, 3.995], [9.034, 12.859, 0.476], [7.422, 6.709, 10.34], [4.525, 1.838, 11.03], [6.573, 10.668, 11.149], [9.046, 4.037, 6.173], [5.809, 0.584, 12.555], [3.893, 12.64, 12.533]]}}, "run_times": ["melt and quench on the learned potential PET-MAD-S 1.6 (with VASP's single points, to correct its pressure), 6 runs (100 atoms): 5,551 to 8,156 s each on 4 vCPUs (AMD EPYC).", "r²SCAN+rVV10 relaxation in VASP, 6 runs (100 atoms): 477 to 1,130 s each on 16 vCPUs (AMD EPYC).", "r²SCAN response to a field in VASP, with no result, 3 runs: 96 to 108 s each on 16 vCPUs (AMD EPYC, Intel Xeon).", "r²SCAN+rVV10 elastic constants in VASP, 6 runs (100 atoms): 584 to 996 s each on 16 vCPUs (AMD EPYC, Intel Xeon).", "HSE06 levels in VASP, 4 runs (100 atoms): 170 to 299 s each on 16 vCPUs (AMD EPYC).", "r²SCAN optical spectrum in VASP, 4 runs (100 atoms): 407 to 754 s each on 16 vCPUs (AMD EPYC).", "r²SCAN response to a field in VASP (100 atoms): 4,167 s on 16 vCPUs (AMD EPYC).", "r²SCAN+rVV10 force constants in VASP (100 atoms): 693 s on 16 vCPUs (AMD EPYC)."]}